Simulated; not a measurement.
{"formula": "Zr4CoNiSb2", "space_group": "Pm", "property": "magnetic ground state among collinear orders", "method": {"name": "r²SCAN", "program": "dft", "known_error": "On metals of V to Ni other than oxides and halides in our tests, it told rightly whether a magnet has a net moment or is an antiferromagnet in 82 of 96, made strong magnets' net moments 14% too large on average, and gave moments to 13 of 22 that have no magnetic order. Its competing phases and elements may have used any of our builds. Put on one zero, their energies agreed within 0.13 meV per atom in nine of ten, but about one magnetic run in fifty ended in another state."}, "notes": ["The moments are spins alone, and a site's is that within a sphere whose radius is about 0.4 of its atom's shortest bond.", "A label such as Zr1 counts that element's sites, in the structure's order.", "The values with spin–orbit coupling rest on a further run, with no atom moved and the spins started along c. All the others leave it out.", "r²SCAN puts the magnetic metals Cr, Fe and Co too low in energy beside many of their compounds, so one that has been made can seem unstable, most of all where that element is among its competing phases.", "Plain r²SCAN's moments in the antiferromagnetic metals that we tested were about right where the measured ones are large, but 1 to 2 μB too high where those are about 2 μB or less. Plain r²SCAN also gives moments, small or large, to many metals that have no magnetic order."], "caution": "Some of these results are doubtful; see the notes after them.", "structure": {"cell": {"a": 5.624, "b": 3.801, "c": 7.85, "beta": 108.58}, "sites": [["Zr", "1a", 0, 0, 0], ["Zr", "1a", 0.4298, 0, 0.4663], ["Zr", "1b", 0.0702, 0.5, 0.6511], ["Zr", "1b", 0.4999, 0.5, 0.112], ["Co", "1a", 0.3631, 0, 0.8584], ["Ni", "1b", 0.1273, 0.5, 0.2622], ["Sb", "1a", 0.8741, 0, 0.3469], ["Sb", "1b", 0.6251, 0.5, 0.7681]], "relaxed_in": "r²SCAN", "starting_structure": "a calculated one from the Open Quantum Materials Database"}, "values": {"magnetic_order": "antiferromagnetic", "kind_of_order_is_decided_in_this_method": true, "net_moment_μB_per_formula_unit": 0.0, "site_moments_μB": {"Zr1": [0.12, -0.12], "Zr2": [0.03, -0.03], "Co": [1.25, -1.25]}, "with_spin_orbit": {"sizes_of_spin_moments_μB": {"Co": 1.25}}, "without_it_on_the_same_k_points": {"sizes_of_spin_moments_μB": {"Co": 1.25}}, "list_of_orders": [{"order": "the ground state's order (spins opposed in all of the Co–Co pairs at 3.79 Å, all at 5.62 Å and none at 7.83 Å)", "energy_meV_per_magnetic_atom": -51}, {"order": "spins opposed in all of the Co–Co pairs at 3.79 Å, all at 5.62 Å and half at 7.83 Å", "energy_meV_per_magnetic_atom": -50}, {"order": "spins opposed in all of the Co–Co pairs at 3.79 Å, all at 5.62 Å and all at 7.83 Å", "energy_meV_per_magnetic_atom": -49}, {"order": "spins opposed in all of the Co–Co pairs at 3.79 Å, none at 5.62 Å and all at 7.83 Å", "energy_meV_per_magnetic_atom": -39}, {"order": "parallel spins (0.1 μB on Co)", "energy_meV_per_magnetic_atom": 0}]}, "ground_state": {"method": "r²SCAN", "program": "dft", "energy_above_hull_meV_per_atom": 70}, "notes_on_the_results": {"notes": ["By their coarse meshes of k-points, the list's energies can be several meV off.", "Spins are opposed in all of the Co–Co pairs at 3.80 Å. The spins form alternating (110) layers, 3.1 Å apart. Only some starts reach its moments, and DFT often gives such a metal moments that the real one lacks, so this one's may not be real.", "This is the lowest state found from 11 collinear starts. The list's distances and energies, per Co, are from rougher runs with fewer k-points, on the structure relaxed from parallel spins. With the two compared states relaxed and with the full k-points, this state lies 63 meV per Co below the state without moments. The list leaves out further states, from −35 up."]}}